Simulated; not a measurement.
{"formula": "SrNpZrO6", "space_group": "P-31c", "property": "band gap", "method": {"name": "HSE06, without phonons or spin–orbit coupling", "program": "dft", "known_error": "We have no test on such magnets, and in our tests on four magnetic dioxides of actinides HSE06 missed the measured gap by 0.3 eV on average."}, "notes": ["The least direct gap is taken within one spin.", "Spin–orbit coupling, which is left out, splits a partly filled f shell, and may change this gap markedly.", "The remaining notes are on the crystal's structure and ground state.", "A partly filled 5f shell has several states in r²SCAN, and a calculation can end in one that is up to 0.1 eV per atom above the lowest, with another gap and another ranking of the magnetic orders.", "The ground state's moments on neptunium are the spins alone, without the orbital moments that spin–orbit coupling brings. The real moments on neptunium, and their order, may be quite different, or they may vanish.", "r²SCAN puts the filled 5f levels of neptunium too high and the empty ones too low, so the real gap may be much wider than r²SCAN's, as it was by 1.5 to 2 eV in our tests of three dioxides.", "r²SCAN can choose the wrong magnetic order, or give one to a crystal that really has none."], "caution": "The crystal's structure or ground state is in some doubt; see the notes after the results.", "values": {"band_gap_eV": 3.88, "gap_type": "indirect", "valence_top_at": "Γ", "conduction_bottom_at": "M", "least_direct_gap_eV": 3.97, "least_direct_gap_at": "Γ", "band_gap_with_spin_orbit_eV": null}, "structure": {"cell": {"a": 5.633, "c": 10.291}, "sites": [["Sr", "2b", 0, 0, 0], ["Np", "2c", "1/3", "2/3", 0.25], ["Zr", "2d", "2/3", "1/3", 0.25], ["O", "12i", 0.0054, 0.3733, 0.1447]], "relaxed_in": "r²SCAN", "starting_structure": "a calculated one from the Alexandria database"}, "ground_state": {"method": "r²SCAN", "program": "dft", "energy_above_hull_meV_per_atom": 82, "band_gap_eV": 2.09, "band_gap_with_spin_orbit_eV": 1.79, "magnetic_order": "ferromagnetic", "kind_of_order_is_decided_in_this_method": false}, "notes_on_the_results": {"notes": ["Both edges belong to the majority spin.", "HSE06 with spin–orbit coupling isn't set up here for magnets. The change that the coupling makes in r²SCAN would leave a gap of 3.58 eV, but what it does to this partly filled shell there needn't hold in HSE06.", "The remaining notes are on the crystal's structure and ground state.", "The magnetic order is undecided, since the lowest states are too close to rank with confidence."]}, "run_times": {"this_property": ["HSE06 single point, 2 runs (18 atoms, 32 k-points, spin-polarised): 75 to 95 s each on 16 vCPUs (Intel Xeon).", "PBEsol+U single point, 2 runs (18 atoms, 12 k-points, spin-polarised): 12 s each on 4 vCPUs (Intel Xeon).", "PBEsol+U search for the lowest filling of the orbitals (18 atoms, 12 k-points, spin-polarised, light settings): 2.0 min on 4 vCPUs (Intel Xeon).", "Together these used 55 vCPU-minutes."]}}